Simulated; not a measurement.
{"formula": "Mg3B7O13S", "space_group": "I-4c2", "property": "band gap", "method": {"name": "HSE06, without phonons or spin–orbit coupling", "program": "dft", "known_error": "We have no test on such magnets, and in our tests on 44 magnetic insulators of 3d metals HSE06 missed the measured gap by 0.7 eV on average."}, "notes": ["The least direct gap is taken within one spin.", "Coordinates of k are in the reciprocal axes of the conventional cell.", "The remaining notes are on the crystal's structure and ground state.", "r²SCAN can choose the wrong magnetic order, or give one to a crystal that really has none."], "caution": "The crystal's structure or ground state is in some doubt; see the notes after the results.", "values": {"band_gap_eV": 2.06, "gap_type": "indirect, but nearly direct", "valence_top_at": "Γ", "conduction_bottom_at": "zone-boundary point k = (0.5, 0.5, 0)", "least_direct_gap_eV": 2.08, "least_direct_gap_at": "zone-boundary point k = (0.5, 0.5, 0)", "sizes_of_the_largest_moments_within_atomic_spheres_μB": {"S": 0.65}}, "structure": {"cell": {"a": 8.525, "c": 12.045}, "sites": [["Mg", "4b", 0, 0, 0], ["Mg", "8e", 0.2205, 0.2205, 0.25], ["B", "4c", 0, 0.5, 0.25], ["B", "8h", 0.249, 0.749, 0], ["B", "16i", 0.0018, 0.339, 0.9197], ["O", "4d", 0, 0.5, 0], ["O", "16i", 0.0798, 0.3818, 0.8187], ["O", "16i", 0.0839, 0.2212, 0.9804], ["O", "16i", 0.1591, 0.2996, 0.4021], ["S", "4a", 0, 0, 0.25]], "relaxed_in": "r²SCAN", "starting_structure": "a calculated one from the Open Quantum Materials Database"}, "ground_state": {"method": "r²SCAN", "program": "dft", "energy_above_hull_meV_per_atom": 43, "band_gap_eV": 1.03, "magnetic_order": "ferromagnetic", "kind_of_order_is_decided_in_this_method": false}, "notes_on_the_results": {"notes": ["Both edges belong to the minority spin.", "The remaining notes are on the crystal's structure and ground state.", "The crystal's relaxation began in space group F-43c with 48 atoms in the primitive cell, and didn't keep that symmetry.", "The magnetic order is undecided, since the lowest states are too close to rank with confidence.", "The gap depends on the order: in r²SCAN and on the same k-points, another state, with opposed spins and no net moment, has a gap that is 0.10 eV wider."]}, "run_times": {"this_property": ["HSE06 single point with band energies (48 atoms, 16 k-points, bands at 2 k-points, spin-polarised): 88 s on 16 vCPUs (AMD EPYC)."]}}